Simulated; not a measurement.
{"series": "Wet etching by H₃PO₄, with 2 further water molecules: Si–NH₂, with NH₂ or OH on the centre", "what_changes": "the number of OH groups on the centre", "about": "These values are gathered from the members' own records, and the series may have further members that aren't given here. A pair of members is compared in the methods that have both. The methods disagree on it if two put it in opposite orders, each by more than any stated margin, and it's otherwise too close to tell if one is within that margin. Signs are counted likewise. A percentage is null where the mean size is within the margin. Agreement between methods doesn't show that they're right.", "quantities": [{"quantity": "the free-energy barrier at 25 °C, in kJ/mol, as the largest rise from the separate reactants, their complex or an intermediate", "methods_and_checks": ["Each cluster is a free molecule, whose name gives the bond that breaks after a dash, or as atoms 1 and 2 of its SMILES, and one step's rate isn't a film's etch rate. The functionals' values are def2-TZVPD single points by PySCF 2.15.1, in SMD water unless another continuum is named, on B3LYP-D4's structures, which a learned potential proposed, and with B3LYP-D4's vibrations. Any CCSD(T) is Psi4 1.11's DLPNO, with MP2's correction to the basis limit and ωB97M-V's solvation. The separate reactants are the cluster alone, and the etchant with its waters, each at 1 mol/L but for water, which is pure. Every method's barrier is along the path whose top is the lowest found by ωB97M-V, though it may start from a minimum beside that path, and every method's highest free energy is on that same path, which needn't be the lowest by the other methods. These calculations missed their check against measurements. ωB97M-V's barriers are 13 kJ/mol (17%) off on average for molecules in water, and order 49 of 53 clearly different pairs rightly, but its differences are about as far off as the measured ones are large. Against films' etch rates it's 27 kJ/mol (30%) off for Si, Ge and their compounds, and 44 (54%) too low for metals' oxides. It orders only 24 of 35 clear pairs of films rightly, and wrongly makes nitride faster than silica in dilute HF, and Ge slower than Si in H₂O₂."], "members": [{"member": "Si(NH₂)₃–NH₂", "note": "Associative.", "ωB97M-V": 44.7, "PBE0-D3(BJ)": 49.5, "r²SCAN-D4": 49.2, "LC-ωPBE-D3(BJ)": 52.5, "ωB97M-V in C-PCM": 42.9}, {"member": "Si(OH)₃–NH₂", "note": "Associative.", "ωB97M-V": 29.2, "PBE0-D3(BJ)": 27.2, "r²SCAN-D4": 27.1, "LC-ωPBE-D3(BJ)": 31.6, "ωB97M-V in C-PCM": 25.1}], "agreement": {"margin": 4.0, "all methods": {"on_each_member's_sign": {"agree": 2, "disagree": 0}, "on_each_pair's_order": {"agree": 1, "disagree": 0}}, "PBE0-D3(BJ) against ωB97M-V": {"on_each_member's_sign": {"agree": 2, "disagree": 0}, "on_each_pair's_order": {"agree": 1, "disagree": 0}, "mean_difference": 1.4, "mean_absolute_difference_as_percent_of_the_mean_size": 9.2, "mean_absolute_difference_in_changes_between_members_as_percent_of_their_mean_size": 43.9}, "r²SCAN-D4 against ωB97M-V": {"on_each_member's_sign": {"agree": 2, "disagree": 0}, "on_each_pair's_order": {"agree": 1, "disagree": 0}, "mean_difference": 1.2, "mean_absolute_difference_as_percent_of_the_mean_size": 8.9, "mean_absolute_difference_in_changes_between_members_as_percent_of_their_mean_size": 42.6}, "LC-ωPBE-D3(BJ) against ωB97M-V": {"on_each_member's_sign": {"agree": 2, "disagree": 0}, "on_each_pair's_order": {"agree": 1, "disagree": 0}, "mean_difference": 5.1, "mean_absolute_difference_as_percent_of_the_mean_size": 13.8, "mean_absolute_difference_in_changes_between_members_as_percent_of_their_mean_size": 34.8}, "ωB97M-V in C-PCM against ωB97M-V": {"on_each_member's_sign": {"agree": 2, "disagree": 0}, "on_each_pair's_order": {"agree": 1, "disagree": 0}, "mean_difference": -2.95, "mean_absolute_difference_as_percent_of_the_mean_size": 8.0, "mean_absolute_difference_in_changes_between_members_as_percent_of_their_mean_size": 14.8}}}, {"quantity": "the path's highest free energy above the separate reactants at 25 °C, in kJ/mol", "methods_and_checks": ["Each cluster is a free molecule, whose name gives the bond that breaks after a dash, or as atoms 1 and 2 of its SMILES, and one step's rate isn't a film's etch rate. The functionals' values are def2-TZVPD single points by PySCF 2.15.1, in SMD water unless another continuum is named, on B3LYP-D4's structures, which a learned potential proposed, and with B3LYP-D4's vibrations. Any CCSD(T) is Psi4 1.11's DLPNO, with MP2's correction to the basis limit and ωB97M-V's solvation. The separate reactants are the cluster alone, and the etchant with its waters, each at 1 mol/L but for water, which is pure. Every method's barrier is along the path whose top is the lowest found by ωB97M-V, though it may start from a minimum beside that path, and every method's highest free energy is on that same path, which needn't be the lowest by the other methods. These calculations missed their check against measurements. ωB97M-V's barriers are 13 kJ/mol (17%) off on average for molecules in water, and order 49 of 53 clearly different pairs rightly, but its differences are about as far off as the measured ones are large. Against films' etch rates it's 27 kJ/mol (30%) off for Si, Ge and their compounds, and 44 (54%) too low for metals' oxides. It orders only 24 of 35 clear pairs of films rightly, and wrongly makes nitride faster than silica in dilute HF, and Ge slower than Si in H₂O₂."], "members": [{"member": "Si(NH₂)₃–NH₂", "ωB97M-V": 0.2, "PBE0-D3(BJ)": -7.9, "r²SCAN-D4": -8.2, "LC-ωPBE-D3(BJ)": -5.7, "ωB97M-V in C-PCM": 18.8}, {"member": "Si(OH)₃–NH₂", "ωB97M-V": 1.0, "PBE0-D3(BJ)": -2.9, "r²SCAN-D4": -9.5, "LC-ωPBE-D3(BJ)": 2.2, "ωB97M-V in C-PCM": 0.2}], "agreement": {"margin": 4.0, "all methods": {"on_each_member's_sign": {"agree": 0, "disagree": 1, "too_close_to_tell": 1}, "on_each_pair's_order": {"agree": 0, "disagree": 1}}, "PBE0-D3(BJ) against ωB97M-V": {"on_each_member's_sign": {"agree": 0, "disagree": 0, "too_close_to_tell": 2}, "on_each_pair's_order": {"agree": 0, "disagree": 0, "too_close_to_tell": 1}, "mean_difference": -6.0, "mean_absolute_difference_as_percent_of_the_mean_size": null, "mean_absolute_difference_in_changes_between_members_as_percent_of_their_mean_size": null}, "r²SCAN-D4 against ωB97M-V": {"on_each_member's_sign": {"agree": 0, "disagree": 0, "too_close_to_tell": 2}, "on_each_pair's_order": {"agree": 0, "disagree": 0, "too_close_to_tell": 1}, "mean_difference": -9.45, "mean_absolute_difference_as_percent_of_the_mean_size": null, "mean_absolute_difference_in_changes_between_members_as_percent_of_their_mean_size": null}, "LC-ωPBE-D3(BJ) against ωB97M-V": {"on_each_member's_sign": {"agree": 0, "disagree": 0, "too_close_to_tell": 2}, "on_each_pair's_order": {"agree": 0, "disagree": 0, "too_close_to_tell": 1}, "mean_difference": -2.35, "mean_absolute_difference_as_percent_of_the_mean_size": null, "mean_absolute_difference_in_changes_between_members_as_percent_of_their_mean_size": null}, "ωB97M-V in C-PCM against ωB97M-V": {"on_each_member's_sign": {"agree": 0, "disagree": 0, "too_close_to_tell": 2}, "on_each_pair's_order": {"agree": 0, "disagree": 0, "too_close_to_tell": 1}, "mean_difference": 8.9, "mean_absolute_difference_as_percent_of_the_mean_size": null, "mean_absolute_difference_in_changes_between_members_as_percent_of_their_mean_size": null}}}, {"quantity": "the free energy of the whole reaction with the neutral reagent, between separate molecules with no explicit water at 25 °C, in kJ/mol", "methods_and_checks": ["Each cluster is a free molecule, whose name gives the bond that breaks after a dash, or as atoms 1 and 2 of its SMILES, and one step's rate isn't a film's etch rate. The functionals' values are def2-TZVPD single points by PySCF 2.15.1, in SMD water unless another continuum is named, on B3LYP-D4's structures, which a learned potential proposed, and with B3LYP-D4's vibrations. Any CCSD(T) is Psi4 1.11's DLPNO, with MP2's correction to the basis limit and ωB97M-V's solvation. The separate reactants are the cluster alone, and the etchant with its waters, each at 1 mol/L but for water, which is pure.", "Against eight measured equilibria, ωB97M-V's net reactions are 28 kJ/mol (109%) too favourable for the four in which HF replaces a borate's OH, and 6 (47%) off on average for the rest."], "members": [{"member": "Si(NH₂)₃–NH₂", "note": "The form of N[Si](N)(N)OP(=O)(O)O that is used has NH₃(Si) and O(P) in place of the named form's NH₂(Si) and OH(P), since none was found that is clearly lower by ωB97M-V.", "ωB97M-V": -85.9, "PBE0-D3(BJ)": -88.6, "r²SCAN-D4": -91.3, "LC-ωPBE-D3(BJ)": -91.4, "CCSD(T)": -85.3, "ωB97M-V in C-PCM": -76.3}, {"member": "Si(OH)₃–NH₂", "ωB97M-V": -37.0, "PBE0-D3(BJ)": -35.3, "r²SCAN-D4": -38.9, "LC-ωPBE-D3(BJ)": -35.6, "CCSD(T)": -39.1, "ωB97M-V in C-PCM": -44.4}], "agreement": {"margin": 4.0, "all methods": {"on_each_member's_sign": {"agree": 2, "disagree": 0}, "on_each_pair's_order": {"agree": 1, "disagree": 0}}, "PBE0-D3(BJ) against ωB97M-V": {"on_each_member's_sign": {"agree": 2, "disagree": 0}, "on_each_pair's_order": {"agree": 1, "disagree": 0}, "mean_difference": -0.5, "mean_absolute_difference_as_percent_of_the_mean_size": 3.6, "mean_absolute_difference_in_changes_between_members_as_percent_of_their_mean_size": 9.0}, "r²SCAN-D4 against ωB97M-V": {"on_each_member's_sign": {"agree": 2, "disagree": 0}, "on_each_pair's_order": {"agree": 1, "disagree": 0}, "mean_difference": -3.65, "mean_absolute_difference_as_percent_of_the_mean_size": 5.9, "mean_absolute_difference_in_changes_between_members_as_percent_of_their_mean_size": 7.2}, "LC-ωPBE-D3(BJ) against ωB97M-V": {"on_each_member's_sign": {"agree": 2, "disagree": 0}, "on_each_pair's_order": {"agree": 1, "disagree": 0}, "mean_difference": -2.05, "mean_absolute_difference_as_percent_of_the_mean_size": 5.6, "mean_absolute_difference_in_changes_between_members_as_percent_of_their_mean_size": 14.1}, "CCSD(T) against ωB97M-V": {"on_each_member's_sign": {"agree": 2, "disagree": 0}, "on_each_pair's_order": {"agree": 1, "disagree": 0}, "mean_difference": -0.75, "mean_absolute_difference_as_percent_of_the_mean_size": 2.2, "mean_absolute_difference_in_changes_between_members_as_percent_of_their_mean_size": 5.5}, "ωB97M-V in C-PCM against ωB97M-V": {"on_each_member's_sign": {"agree": 2, "disagree": 0}, "on_each_pair's_order": {"agree": 1, "disagree": 0}, "mean_difference": 1.1, "mean_absolute_difference_as_percent_of_the_mean_size": 13.8, "mean_absolute_difference_in_changes_between_members_as_percent_of_their_mean_size": 34.8}}}]}